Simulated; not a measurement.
{"film": "organosilicate glass (SiCOH) with CH₂ as a quarter of its bridges", "guest": "Cs", "method": "Plane-wave PAW DFT in our DFT code, at Γ, in fixed periodic cells with one added atom of the guest. Many starts were proposed by a learned potential, and r²SCAN found every structure here, with a cutoff of 330 eV, coarse grids and a held total spin. Energies are single points at those structures, with a free spin and the program's search for lower electronic states, in r²SCAN, r²SCAN+rVV10 and PBEsol at 570 eV, and in HSE06 and DD-PBE0 at 510 eV. (The cutoffs are smooth, and the program's warnings quote their upper ends, 10% higher.) Another method may prefer another site, spin or path than r²SCAN's. DD-PBE0 is PBE0 with 1/ε∞ of exact exchange, here 0.44. A full shell with a wide gap was tested for a magnetic state only in r²SCAN. There is no spin–orbit coupling, and no thermal or zero-point term. A cell's highest filled and lowest empty Kohn–Sham levels are given where they lie at the guest, shifted for its images, which can put them outside the gap.", "cells": "The film is modelled by 5 periodic cells, with no surface, which were chosen from 12 for a low energy and a wide gap. Each was built from chosen groups, with no dangling bond, by Wooten, Winer and Weaire's bond switching on our own rough springs, at a chosen 1.75 g/cm³, so its chemistry is assumed, and a deposited film has more defects. The learned potential PET-MAD-S 1.6 then relaxed each, with or without a brief anneal, and kept whichever of 50 or more local disturbances lowered it, and r²SCAN+rVV10 relaxed it to zero stress. This record uses 3 of them.", "check_against_measurements": "We found no measured energy of solution or charge level to check these against. Ten ions' bonds in silica, two silicate glasses and As₂Se₃ were a mean of 3.7% from those in X-ray absorption, and mostly too long, which missed our mark of 3%. The measured ions have compensating charges nearby, which these lack, and six are in a glass of another composition.", "known_errors": "Cells scatter by a median 0.14 eV, and in 10 trials another seed's first search moved the stablest energy by a mean of 0.15 eV (each about 6% of a typical one), and at worst by 0.65 eV. In cells four times as large, 9 energies at charge +1 moved by a mean of 0.02 eV (about 1%), 16 at +2 by 0.10 eV (2%), and 10 at higher charges by 0.25 eV (5%), and at worst by 0.53 eV. About a tenth of charged sites have a potential that is centred away from the guest, and can be further off. VASP's r²SCAN, at the same structures, differed from 21 energies of solution by a mean of 0.04 eV (1.5%). A search twice as hard found a site over 0.1 eV lower for 16 of 81 charges, and ended that much higher for 3. Real films have rarer and deeper sites, and other defects, than a few small cells do, and their density may differ.", "film_alone": {"atoms_in_a_cell": {"Si": 32, "C": 16, "O": 48, "H": 32}, "density_g_per_cm3": 1.85, "r²SCAN_permittivity_at_Γ_as_a_median_of_three_cells": {"static": 3.51, "optical": 2.25}, "gap_at_Γ_eV": {"r²SCAN": 5.6, "r²SCAN+rVV10": 5.43, "PBEsol": 5.04, "HSE06": 6.34, "DD-PBE0": 8.67}}, "definitions": "An energy of solution is that of moving one atom from its own crystal (bcc Cs, relaxed in each semilocal method on a dense mesh), or from the vacuum, to the lowest site found in a cell. Any electrons go to or from the middle of that method's gap. A real contact sets another Fermi level, and each eV higher adds the charge × 1 eV, so a negative energy needn't mean that the metal dissolves. A charge is the whole cell's, and needn't be the guest's oxidation state. Its images are corrected by Kumagai and Oba's scheme. Charges from 0 to +1 were tried. A learned potential relaxed over 100 starts in a cell, in its voids and its bonds, and at each charge r²SCAN relaxed the lowest few and some others. The guest replaces no atom, so a slow reaction with the film could end lower. A charge has values only if r²SCAN leaves no loose electron, hole or spin in the film in at least half of the cells, though the film's own bonds may take up or give a pair of electrons. A level under 0 or over the gap lies in a band. Two of the film's atoms count as bonded up to 0.33 Å over their covalent radii's sum, unless both are Si, Ge, B or P and they share two or more N, O or C neighbours. A bond is listed as broken or made only if their distance also changes by over 0.5 Å, and a metal's contacts with metals, Si or Ge aren't listed.", "stablest_charge_at_mid-gap": {"r²SCAN": "+1", "r²SCAN+rVV10": "+1", "PBEsol": "+1", "HSE06": "+1", "DD-PBE0": "+1"}, "its_mean_energy_of_solution_eV": {"from_its_crystal": {"r²SCAN": -1.8, "r²SCAN+rVV10": -2.1, "PBEsol": -1.59}, "from_the_free_atom": {"r²SCAN": -2.48, "r²SCAN+rVV10": -2.87, "PBEsol": -2.37, "HSE06": -2.43, "DD-PBE0": -2.73}}, "references'_moments_μB": {"the_free_atom": 1.0}, "methods_agree_on": {"the_sign_from_its_crystal": true, "the_sign_from_the_free_atom": true}, "by_charge": {"+1": {"mean_from_its_crystal_eV": {"r²SCAN": -1.8, "r²SCAN+rVV10": -2.1, "PBEsol": -1.59}, "mean_from_the_free_atom_eV": {"r²SCAN": -2.48, "r²SCAN+rVV10": -2.87, "PBEsol": -2.37, "HSE06": -2.43, "DD-PBE0": -2.73}, "r²SCAN_lowest_sites": {"cell 1": {"from_its_crystal_eV": -1.91, "charge_correction_in_that_eV": 0.56, "film's_bonds_changed": "none", "neighbours_Å": "O 3.10, O 3.19, O 3.21, O 3.52, O 3.64", "guest's_Bader_charge_e": 0.95, "cell's_moment_μB": 0, "atoms_within_3.6_Å_of_the_guest_xyz": "O 1.75 -1.62 1.98; O -0.82 2.73 1.43; O 3.11 -0.77 -0.10; H -0.98 -2.67 1.84; O -0.36 1.04 3.35"}, "cell 2": {"from_its_crystal_eV": -1.87, "charge_correction_in_that_eV": 0.54, "film's_bonds_changed": "none", "neighbours_Å": "H 2.91, O 2.99, O 3.13, O 3.26, O 3.38, O 3.48", "guest's_Bader_charge_e": 0.93, "cell's_moment_μB": 0, "atoms_within_3.6_Å_of_the_guest_xyz": "H 1.65 -1.44 -1.91; O -1.15 2.74 -0.39; O -1.69 -2.00 1.72; H 0.15 -2.39 -2.06; O 3.06 -1.12 0.05; O 3.02 1.43 0.52; O 1.22 3.23 0.41; C 1.15 -2.24 -2.48"}, "cell 3": {"from_its_crystal_eV": -1.63, "charge_correction_in_that_eV": 0.52, "film's_bonds_changed": "none", "neighbours_Å": "O 2.98, O 3.01, H 3.03, H 3.06, O 3.08, O 3.17, O 3.45", "guest's_Bader_charge_e": 0.92, "cell's_moment_μB": 0, "atoms_within_3.6_Å_of_the_guest_xyz": "O 0.70 2.72 1.00; O 2.26 -0.36 1.96; H -1.62 -2.03 -1.55; H 2.42 -0.57 -1.79; O -2.86 -0.41 1.09; O 1.91 -2.50 0.38; O 2.93 1.82 -0.03; H -2.81 0.51 -1.98; C -2.37 -2.48 -0.88"}}}}, "charges_with_no_value": {"0": "In r²SCAN an electron lies in the film, away from the guest, in most or all of the cells."}, "run_times": ["the guest's starting places, by geometry alone, 3 runs: 16 s each on 4 vCPUs (AMD EPYC).", "relaxations with a learned potential, and not DFT, 12 runs (129 atoms): 6 to 46 s each on one shared H100.", "relaxations at each charge, in r²SCAN at the searches' cutoff, in our DFT code, 3 runs (129 atoms): 680 to 962 s each on 8 vCPUs (AMD EPYC 9755, Intel Xeon).", "single points in r²SCAN, then r²SCAN+rVV10, then PBEsol, with the search for lower states, in our DFT code, 6 runs (128 to 129 atoms): 62 to 111 s each on 8 vCPUs (AMD EPYC, Intel Xeon).", "single points in HSE06, then DD-PBE0, with the search for lower states, in our DFT code, 3 runs (128 atoms): 14 to 16 s each on one H200.", "single points in HSE06, then DD-PBE0, with the search for lower states, in our DFT code, 3 runs (129 atoms): 15 to 17 s each on one H100.", "relaxations of the film with the guest taken out, in r²SCAN at the searches' cutoff, in our DFT code, 3 runs (128 atoms): 48 to 53 s each on 4 vCPUs (AMD EPYC).", "the free atom in r²SCAN, in our DFT code (1 atoms): 30 s on 8 vCPUs (AMD EPYC).", "the free atom in r²SCAN+rVV10, in our DFT code (1 atoms): 37 s on 8 vCPUs (AMD EPYC).", "the free atom in PBEsol, in our DFT code (1 atoms): 22 s on 8 vCPUs (AMD EPYC).", "the free atom in HSE06, in our DFT code (1 atoms): 32 s on 8 vCPUs (AMD EPYC).", "the free atom in DD-PBE0, in our DFT code (1 atoms): 72 s on 8 vCPUs (Intel Xeon).", "the guest's own crystal, relaxed in r²SCAN, in our DFT code (1 atoms): 26 s on 8 vCPUs (AMD EPYC).", "the guest's own crystal, relaxed in r²SCAN+rVV10, in our DFT code (1 atoms): 19 s on 8 vCPUs (AMD EPYC).", "the guest's own crystal, relaxed in PBEsol, in our DFT code (1 atoms): 12 s on 8 vCPUs (AMD EPYC)."]}